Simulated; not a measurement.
{"formula": "Zr4RhGa", "space_group": "I422", "property": "Bader charges", "method": {"name": "r²SCAN, with Bader's analysis of the density", "program": "our DFT code", "known_error": "In our tests on over 100 crystals, our DFT code's and VASP's mean charges of an element differed by 0.01 e in the median, and by about 0.3 e at most, in perchlorates, where our DFT code's match a calculation with all the electrons."}, "notes": ["A Bader charge is not an oxidation state: in a salt it's usually smaller, and in an alloy it also counts how the atoms share the space.", "Our own script averages the atoms' charges, and gives any maximum of the density on a bond between two like atoms of a non-metal or metalloid to those atoms.", "Electrons between the atoms, as in an electride, count as an atom's unless the density has a maximum there."], "values": {"mean_charges_e": {"Zr": 0.81, "Rh": -1.83, "Ga": -1.41}, "mean_basin_volumes_Å3": {"Zr": 18.9, "Rh": 23.3, "Ga": 20.7}}, "structure": {"cell": {"a": 6.68, "c": 5.355}, "sites": [["Zr", "8j", 0.341, 0.841, 0.25], ["Rh", "2a", 0, 0, 0], ["Ga", "2b", 0, 0, 0.5]], "relaxed_in": "r²SCAN", "starting_structure": "a calculated one from the Alexandria database"}, "ground_state": {"method": "r²SCAN", "program": "our DFT code", "energy_above_hull_meV_per_atom": 12, "magnetic_order": "none"}, "run_times": {"this_property": ["Our DFT code, r²SCAN single point with Bader charges (6 atoms, 9×9×9 k-mesh): 27 s on 4 vCPUs (AMD EPYC)."]}}